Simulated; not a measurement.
{"subject": "Diffusion of Sb along the coincidence interface of Rh(111) with β-Si3N4(0001)", "series": ["Solutes and the host's own atoms diffusing along the coincidence interface of Rh(111) with β-Si3N4(0001), in which the moving element changes", "Diffusion of Sb along interfaces of Rh (fcc), in which the liner or cap changes"], "method": "Plane-wave PAW r²SCAN, at a cutoff of 510 eV, with no spin–orbit coupling, zero-point energy, tunnelling or entropy. The periodic cell has 293 sites and one defect, 13.4 Å from its images. Its size is fixed, as are the atoms at its second interface, 10.7 Å away through the Rh and 12.0 Å on the other side. The perfect crystal's cell has 108 sites, and meshes that are about as dense. A learned potential proposed the defect's forms and the hops between them, some of several atoms at once, from 4.4 Å into the Rh, where heights are negative, to 1.0 Å beyond the interface. The guest wasn't tried on the sites of the Si3N4 or inside that, where it may lie lower. An optimiser of ours then relaxed on r²SCAN's forces the forms that might be lowest, and the forms and saddles of the lowest routes, aiming at 0.03 eV/Å, on 2 k-points and with a Gaussian smearing of 0.25 eV. Those runs had no spin. It passed by those of the host's hops that the potential, corrected by the case's DFT results, put about 0.3 eV or more under their route's top. For some lesser hop it found only a path that stays under the route's top, and no saddle. Hops in which atoms pass from site to site in a ring round the cell were left out. Each relaxed hop was traced from end to end, in steps that move no atom by more than about 1 Å, so a short one may have no points but its ends and its top. No frequencies were calculated. Each energy is a single point on 19 k-points, with a search for lower electronic states, extrapolated from a smearing of 0.15 eV. There the program solves a few k-points and interpolates to the rest, and the search's trials take a coarser mesh. The other methods are such single points on r²SCAN's deciding structures, on 19 k-points, scaled to their own volume of Rh: PBEsol (480 eV, lengths × 0.9943) and RPBE (480 eV, lengths × 1.0142). Lengths, charges and moments are r²SCAN's. A route is a chain of hops that carries Sb on without end, at least partly along the named direction, and its migration barrier is its highest point over that defect's lowest form. A guest and its vacancy or extra atom travel together, within about half the cell's width, so routes on which they part are left out. Each activation energy counts from the lowest state in its own cell, so where the interface binds the mover it can have a higher one than the crystal and still carry more. An activation energy adds the cost of forming that defect from the lowest state of Sb in the same cell, with the host's atoms taken from or given to the perfect crystal.", "known_errors": "In random cases without a gap, a second search, twice as hard and on another potential, changed the easiest direction's value by 0.03 eV on average (2% of the mean value), and by over 0.1 eV in 4 of 32, and the other direction's by 0.02 eV on average (1% of the mean value), and by over 0.1 eV in 3 of 32. In tests, mostly of metals' grain boundaries, a new search in a cell of about twice the area changed the easiest direction's value by 0.15 eV on average (8% of the mean value), and by over 0.1 eV in 7 of 12, and the other direction's by 0.13 eV on average (6% of the mean value), and by over 0.1 eV in 3 of 11. One ordered boundary or interface at 0 K isn't a real one, which is more disordered and has many routes.", "lab_check": "This sort missed its lab check, of activation energies along wires' interfaces. Differences between liners or caps were off by 0.39 eV, or 128% of their measured size. Real liners and caps are often amorphous, and ours are crystals.", "clean_interface": {"method": "r²SCAN", "surface_cells_of_wire_and_partner": [25, 3], "angle_between_their_shortest_lattice_vectors_deg": 30.0, "wire_strain_percent": 0, "partner_principal_strains_percent": [2.0, 2.0], "wire_thickness_A": 10.7, "partner_thickness_A": 12.0, "wire_atoms_in_a_full_layer": 25, "wire_atoms_added_at_the_interface": 0, "wires_outer_layers": [{"atoms": 25, "spacing_from_the_partners_first_layer_A": 1.95}], "pairs_across_the_interface": {"Rh-N": {"shortest_A": 2.08, "within_2.56_A": {"pairs_per_nm2": 11.5, "mean_A": 2.2}}, "Rh-Si": {"shortest_A": 2.26, "within_3.04_A": {"pairs_per_nm2": 19.2, "mean_A": 2.67}}}, "work_of_separation_J_m2": 2.5, "work_of_parting_one_layer_within_the_wire_J_m2": 3.88, "found_by": "learned potentials' searches over translations and the number of the wire's atoms, with the lowest forms relaxed in r²SCAN. The orientation and termination were chosen, and the interface was kept sharp."}, "in_the_perfect_crystal": [{"defect": "Sb on a site", "searched": {"PET-MAD": {"starts": 5, "forms": 1}, "r²SCAN": {"forms": 1}}, "forms": [{"form": "A", "Sb": {"neighbours_A": {"Rh": [2.73, 2.73, 2.73, 2.73, 2.73, 2.73, 2.73, 2.73, 2.73, 2.73, 2.73, 2.73]}, "next_atom_beyond_those_A": 3.8, "Voronoi_volume_A3": 14.3, "from_the_nearest_Rh_site_A": 0.0, "Bader_charge_e": 0.73}, "over_the_lowest_form_eV": {"r²SCAN": 0.0}}], "lowest_form_over_the_lowest_state_of_Sb_here_eV": {"r²SCAN": 0.0, "PBEsol": 0.0, "RPBE": 0.0}}, {"defect": "Sb in place of Rh, with one Rh vacancy", "searched": {"PET-MAD": {"starts": 20, "forms": 4, "paths": 9}, "r²SCAN": {"forms": 2, "paths": 3, "further_tops_looked_at": 1}}, "forms": [{"form": "A", "Sb": {"neighbours_A": {"Rh": [2.66, 2.66, 2.66, 2.66, 2.73, 2.73, 2.79, 2.79, 2.79, 2.79, 2.83]}, "next_atom_beyond_those_A": 3.68, "Voronoi_volume_A3": 15.6, "from_the_nearest_Rh_site_A": 0.14, "Bader_charge_e": 0.69}, "emptiest_Rh_site_before_it_was_emptied": {"neighbours_A": {"Rh": [2.69, 2.69, 2.69, 2.69, 2.69, 2.69, 2.69, 2.69, 2.69, 2.69, 2.69, 2.69]}, "next_atom_beyond_those_A": 3.8, "Voronoi_volume_A3": 13.7}, "nearest_atom_to_that_site_now_A": 2.55, "Sb_to_that_A": 2.55, "over_the_lowest_form_eV": {"r²SCAN": 0.0}}, {"form": "B", "Sb": {"neighbours_A": {"Rh": [2.72, 2.72, 2.72, 2.72, 2.72, 2.73, 2.73, 2.73, 2.73, 2.73, 2.75, 2.75]}, "next_atom_beyond_those_A": 3.79, "Voronoi_volume_A3": 14.4, "from_the_nearest_Rh_site_A": 0.01, "Bader_charge_e": 0.71}, "emptiest_Rh_site_before_it_was_emptied": {"neighbours_A": {"Rh": [2.69, 2.69, 2.69, 2.69, 2.69, 2.69, 2.69, 2.69, 2.69, 2.69, 2.69, 2.69]}, "next_atom_beyond_those_A": 3.8, "Voronoi_volume_A3": 13.7}, "nearest_atom_to_that_site_now_A": 2.61, "Sb_to_that_A": 4.65, "over_the_lowest_form_eV": {"r²SCAN": 0.41}}], "lowest_form_over_the_lowest_state_of_Sb_here_eV": {"r²SCAN": 1.39, "PBEsol": 1.6, "RPBE": 1.3}, "main_hops": [{"hop": 1, "between_forms": ["A", "A"], "atoms_that_move_A": [["Sb", 2.41]], "Sb_at_the_top": {"neighbours_A": {"Rh": [2.47, 2.47, 2.47, 2.47]}, "next_atom_beyond_those_A": 2.98, "Voronoi_volume_A3": 17.7, "Bader_charge_e": 0.8}, "top_over_its_two_ends_eV": {"r²SCAN": [0.91, 0.91]}, "top_over_the_lowest_form_eV": {"r²SCAN": 0.91}}, {"hop": 2, "between_forms": ["A", "B"], "atoms_that_move_A": [["Rh", 2.58]], "Rh_at_the_top": {"neighbours_A": {"Rh": [2.45, 2.46, 2.47, 2.49, 2.85, 2.89, 2.93, 2.97]}, "next_atom_beyond_those_A": 3.44, "Voronoi_volume_A3": 17.2, "Bader_charge_e": 0.07}, "top_over_its_two_ends_eV": {"r²SCAN": [1.96, 1.56]}, "top_over_the_lowest_form_eV": {"r²SCAN": 1.96}}], "lowest_route_in_any_direction": {"hops_in_a_repeat": 7, "repeat_A": 2.69, "highest_hop": 2, "migration_barrier_eV": {"r²SCAN": 1.96, "PBEsol": 2.1, "RPBE": 1.81}}}, {"defect": "Sb as an interstitial, or on a site beside an interstitial Rh atom", "not_calculated": "The learned potential put this defect's forms, and any routes that it found, over 1 eV above another's."}], "at_the_interface": [{"defect": "Sb on a site", "searched": {"PET-MAD": {"starts": 34, "forms": 18}, "r²SCAN": {"forms": 1}}, "forms": [{"form": "A", "Sb": {"height_A": -1.1, "neighbours_A": {"Rh": [2.54, 2.54, 2.55, 2.66, 2.67, 2.67, 2.84, 2.84, 2.84]}, "next_atom_beyond_those_A": 3.25, "Voronoi_volume_A3": 15.6, "from_the_nearest_Rh_site_A": 0.04, "Bader_charge_e": 0.74}, "over_the_lowest_form_eV": {"r²SCAN": 0.0}}], "lowest_form_over_the_lowest_state_of_Sb_here_eV": {"r²SCAN": 0.0, "PBEsol": 0.0, "RPBE": 0.0}}, {"defect": "Sb in place of Rh, with one Rh vacancy", "searched": {"PET-MAD": {"starts": 292, "forms": 269, "paths": 410}, "r²SCAN": {"forms": 26, "paths": 19, "further_tops_looked_at": 11}}, "forms": [{"form": "A", "Sb": {"height_A": -1.03, "neighbours_A": {"Rh": [2.59, 2.6, 2.62, 2.63, 2.63, 2.72, 2.83, 3.11], "N": [3.07, 3.21]}, "next_atom_beyond_those_A": 3.29, "Voronoi_volume_A3": 17.2, "from_the_nearest_Rh_site_A": 0.31, "Bader_charge_e": 0.72}, "emptiest_Rh_site_before_it_was_emptied": {"height_A": -0.85, "neighbours_A": {"N": [2.32, 2.78], "Si": [2.41, 2.8], "Rh": [2.55, 2.63, 2.66, 2.68, 2.71, 2.77, 2.85, 2.88, 2.94]}, "next_atom_beyond_those_A": 3.52, "Voronoi_volume_A3": 13.5}, "nearest_atom_to_that_site_now_A": 2.24, "Sb_to_that_A": 2.24, "over_the_lowest_form_eV": {"r²SCAN": 0.0}}, {"form": "B", "Sb": {"height_A": -1.11, "neighbours_A": {"Rh": [2.55, 2.62, 2.64, 2.65, 2.67, 2.67, 2.72, 2.74], "N": [2.78], "Si": [2.93]}, "next_atom_beyond_those_A": 3.51, "Voronoi_volume_A3": 16.4, "from_the_nearest_Rh_site_A": 0.27, "Bader_charge_e": 0.73}, "emptiest_Rh_site_before_it_was_emptied": {"height_A": -1.06, "neighbours_A": {"N": [2.18], "Si": [2.34]}, "next_atom_beyond_those_A": 2.64, "Voronoi_volume_A3": 13.1}, "nearest_atom_to_that_site_now_A": 2.12, "Sb_to_that_A": 2.94, "over_the_lowest_form_eV": {"r²SCAN": 0.69}}, {"form": "C", "Sb": {"height_A": -0.79, "neighbours_A": {"N": [2.15]}, "next_atom_beyond_those_A": 2.58, "Voronoi_volume_A3": 17.0, "from_the_nearest_Rh_site_A": 0.18, "Bader_charge_e": 0.94}, "emptiest_Rh_site_before_it_was_emptied": {"height_A": -0.9, "neighbours_A": {"N": [2.08]}, "next_atom_beyond_those_A": 2.64, "Voronoi_volume_A3": 14.3}, "nearest_atom_to_that_site_now_A": 2.21, "Sb_to_that_A": 2.56, "over_the_lowest_form_eV": {"r²SCAN": 1.37}}, {"form": "D", "Sb": {"height_A": -0.81, "neighbours_A": {"N": [2.15]}, "next_atom_beyond_those_A": 2.6, "Voronoi_volume_A3": 17.2, "from_the_nearest_Rh_site_A": 0.2, "Bader_charge_e": 0.92}, "emptiest_Rh_site_before_it_was_emptied": {"height_A": -0.9, "neighbours_A": {"N": [2.08]}, "next_atom_beyond_those_A": 2.64, "Voronoi_volume_A3": 14.3}, "nearest_atom_to_that_site_now_A": 2.2, "Sb_to_that_A": 2.51, "over_the_lowest_form_eV": {"r²SCAN": 1.4}}, {"form": "E", "Sb": {"height_A": -0.87, "neighbours_A": {"N": [2.16], "Rh": [2.53, 2.64, 2.76, 2.79, 2.86, 2.88], "Si": [2.75]}, "next_atom_beyond_those_A": 2.99, "Voronoi_volume_A3": 16.9, "from_the_nearest_Rh_site_A": 0.44, "Bader_charge_e": 0.96}, "emptiest_Rh_site_before_it_was_emptied": {"height_A": -0.9, "neighbours_A": {"N": [2.08]}, "next_atom_beyond_those_A": 2.64, "Voronoi_volume_A3": 14.3}, "nearest_atom_to_that_site_now_A": 2.22, "Sb_to_that_A": 2.22, "over_the_lowest_form_eV": {"r²SCAN": 1.72}}], "lowest_form_over_the_lowest_state_of_Sb_here_eV": {"r²SCAN": 0.35, "PBEsol": 0.46, "RPBE": 0.33}, "main_hops": [{"hop": 1, "between_forms": ["C", "D"], "atoms_that_move_A": [["Sb", 2.38]], "Sb_at_the_top": {"height_A": -0.85, "neighbours_A": {"Rh": [2.44, 2.47, 2.62], "N": [2.88, 3.01]}, "next_atom_beyond_those_A": 3.08, "Voronoi_volume_A3": 19.1, "Bader_charge_e": 0.86}, "top_over_its_two_ends_eV": {"r²SCAN": [0.79, 0.76]}, "top_over_the_lowest_form_eV": {"r²SCAN": 2.16}}, {"hop": 2, "between_forms": ["D", "one that isn't listed"], "atoms_that_move_A": [["Rh", 2.03]], "Rh_at_the_top": {"height_A": -0.99, "neighbours_A": {"Si": [2.29], "Rh": [2.48, 2.57, 2.8], "Sb": [2.54], "N": [2.84]}, "next_atom_beyond_those_A": 3.0, "Voronoi_volume_A3": 16.9, "Bader_charge_e": -0.45}, "top_over_the_lowest_form_eV": {"r²SCAN": 2.48}}, {"hop": 3, "between_forms": ["E", "B"], "atoms_that_move_A": [["Rh", 2.81]], "Rh_at_the_top": {"height_A": -0.97, "neighbours_A": {"N": [2.13], "Si": [2.42], "Rh": [2.45, 2.53], "Sb": [2.51]}, "next_atom_beyond_those_A": 2.85, "Voronoi_volume_A3": 16.0, "Bader_charge_e": 0.05}, "top_over_its_two_ends_eV": {"r²SCAN": [0.79, 1.81]}, "top_over_the_lowest_form_eV": {"r²SCAN": 2.51}}], "lowest_route_along_[-101]": {"hops_in_a_repeat": 21, "repeat_A": {"[-101]": 6.72, "[1-21]": 11.64}, "highest_hop": 3, "migration_barrier_eV": {"r²SCAN": 2.51, "PBEsol": 2.62, "RPBE": 2.24}}, "lowest_route_along_[1-21]": {"hops_in_a_repeat": 21, "repeat_A": {"[-101]": 6.72, "[1-21]": 11.64}, "highest_hop": 3, "migration_barrier_eV": {"r²SCAN": 2.51, "PBEsol": 2.62, "RPBE": 2.24}}}, {"defect": "Sb as an interstitial, or on a site beside an interstitial Rh atom", "searched": {"PET-MAD": {"starts": 269, "forms": 95, "paths": 548}, "r²SCAN": {"forms": 15, "paths": 5, "further_tops_looked_at": 2}}, "forms": [{"form": "A", "Sb": {"height_A": -1.11, "neighbours_A": {"Rh": [2.56, 2.56, 2.57, 2.65, 2.65, 2.68, 2.78, 2.83, 2.88], "N": [3.16]}, "next_atom_beyond_those_A": 3.24, "Voronoi_volume_A3": 15.6, "from_the_nearest_Rh_site_A": 0.06, "Bader_charge_e": 0.74}, "Rh_atom_farthest_off_a_site": {"height_A": 0.99, "neighbours_A": {"N": [2.01, 2.17, 2.18]}, "next_atom_beyond_those_A": 2.44, "Voronoi_volume_A3": 13.9, "from_the_nearest_Rh_site_A": 2.41}, "Sb_to_that_A": 4.91, "host_atoms_well_off_their_sites": 2, "over_the_lowest_form_eV": {"r²SCAN": 0.0}}, {"form": "B", "Sb": {"height_A": -0.77, "neighbours_A": {"N": [2.11]}, "next_atom_beyond_those_A": 2.65, "Voronoi_volume_A3": 15.3, "from_the_nearest_Rh_site_A": 0.15, "Bader_charge_e": 0.98}, "Rh_atom_farthest_off_a_site": {"height_A": 1.13, "neighbours_A": {"N": [2.08, 2.16, 2.3], "Si": [2.35], "Rh": [2.58, 2.6]}, "next_atom_beyond_those_A": 2.73, "Voronoi_volume_A3": 14.2, "from_the_nearest_Rh_site_A": 2.45}, "Sb_to_that_A": 4.29, "host_atoms_well_off_their_sites": 1, "over_the_lowest_form_eV": {"r²SCAN": 1.05}}, {"form": "C", "Sb": {"height_A": -1.42, "neighbours_A": {"Rh": [2.35, 2.47, 2.55, 2.57, 2.59, 2.65, 2.65, 2.78, 3.0], "N": [3.0]}, "next_atom_beyond_those_A": 3.14, "Voronoi_volume_A3": 14.2, "from_the_nearest_Rh_site_A": 0.65, "Bader_charge_e": 0.85}, "Rh_atom_farthest_off_a_site": {"height_A": 0.64, "neighbours_A": {"N": [2.08, 2.22, 2.44, 2.68], "Sb": [2.35], "Si": [2.38, 2.46, 2.53], "Rh": [2.6, 2.7]}, "next_atom_beyond_those_A": 3.13, "Voronoi_volume_A3": 12.1, "from_the_nearest_Rh_site_A": 1.79}, "Sb_to_that_A": 2.35, "host_atoms_well_off_their_sites": 1, "over_the_lowest_form_eV": {"r²SCAN": 3.16}}], "lowest_form_over_the_lowest_state_of_Sb_here_eV": {"r²SCAN": 0.55, "PBEsol": 0.52, "RPBE": 0.59}, "main_hops": [{"hop": 1, "between_forms": ["B", "C"], "atoms_that_move_A": [["Rh", 2.41], ["Sb", 2.4], ["Rh", 1.87], ["Rh", 1.76]], "Sb_at_the_top": {"height_A": -1.31, "neighbours_A": {"Rh": [2.38, 2.44, 2.49, 2.5, 2.52, 2.75, 2.76]}, "next_atom_beyond_those_A": 3.39, "Voronoi_volume_A3": 15.6, "Bader_charge_e": 0.85}, "top_over_its_two_ends_eV": {"r²SCAN": [3.22, 1.12]}, "top_over_the_lowest_form_eV": {"r²SCAN": 4.28}}], "lowest_route_along_[-101]": {"hops_in_a_repeat": 12, "repeat_A": {"[-101]": 6.72, "[1-21]": 11.64}, "highest_hop": 1, "migration_barrier_eV": {"r²SCAN": 4.28, "PBEsol": 4.6, "RPBE": 3.89}}, "lowest_route_along_[1-21]": {"hops_in_a_repeat": 12, "repeat_A": {"[-101]": 6.72, "[1-21]": 11.64}, "highest_hop": 1, "migration_barrier_eV": {"r²SCAN": 4.28, "PBEsol": 4.6, "RPBE": 3.89}}}], "result": {"in the perfect crystal": {"carried_in_r²SCAN_by": "Sb in place of Rh, with one Rh vacancy", "activation_energy_eV": {"r²SCAN": 3.36, "PBEsol": 3.7, "RPBE": 3.11}}, "along [-101]": {"carried_in_r²SCAN_by": "Sb in place of Rh, with one Rh vacancy", "activation_energy_eV": {"r²SCAN": 2.86, "PBEsol": 3.08, "RPBE": 2.58}}, "along [1-21]": {"carried_in_r²SCAN_by": "Sb in place of Rh, with one Rh vacancy", "activation_energy_eV": {"r²SCAN": 2.86, "PBEsol": 3.08, "RPBE": 2.58}}, "segregation_energy_eV_negative_if_bound": {"r²SCAN": -0.77, "PBEsol": -0.82, "RPBE": -0.76}, "easiest_top_over_the_lowest_state_in_the_perfect_crystal_eV": {"r²SCAN": 2.09, "PBEsol": 2.25, "RPBE": 1.82}, "easiest_direction_less_the_perfect_crystal_eV": {"r²SCAN": -0.5, "PBEsol": -0.62, "RPBE": -0.54}, "agreement": "The methods agree on the sign. In r²SCAN, PBEsol and RPBE the activation energy is lower along the interface. They span 0.12 eV, or 19% of the largest.", "with_the_segregation_energy_counted": {"about": "That difference plus the segregation energy is the change in the activation energy of the flux of Sb, while it's dilute and in equilibrium with the perfect crystal. A strongly bound one soon fills its sites, and then gains less.", "easiest_direction_less_the_perfect_crystal_eV": {"r²SCAN": -1.27, "PBEsol": -1.44, "RPBE": -1.29}, "agreement": "The methods agree on the sign. In r²SCAN, PBEsol and RPBE that flux has a lower activation energy along the interface. They span 0.17 eV, or 12% of the largest."}, "log10_rates": {"about": "The common logarithm of (kT/h) exp(−E/kT), per second, with that activation energy as E. The prefactor is assumed, and entropies and correlation are left out, so it may be off by a few powers of ten.", "at_100_C": {"easiest direction": {"r²SCAN": -25.7, "PBEsol": -28.7, "RPBE": -22.0, "spread": 6.7}, "perfect crystal": {"r²SCAN": -32.5, "PBEsol": -37.1, "RPBE": -29.1, "spread": 8.0}}, "at_400_C": {"easiest direction": {"r²SCAN": -8.3, "PBEsol": -9.9, "RPBE": -6.2, "spread": 3.7}, "perfect crystal": {"r²SCAN": -12.0, "PBEsol": -14.6, "RPBE": -10.1, "spread": 4.5}}}}, "structures": {"of": "Sb in place of Rh, with one Rh vacancy, at the interface, relaxed in r²SCAN", "cell_A": [[13.4368, 0.0, 0.0], [-6.7184, 11.6366, 0.0], [0.0, 0.0, 22.7301]], "interface_at_z_A": 11.37, "symbols": "Si Si Si N N N N Si Si Si N N N N Si Si Si N N N N Si Si Si N N N N Si Si Si N N N N Si Si Si N N N N Rh Rh Rh Rh Rh Rh Rh Rh Rh Rh Rh Rh Rh Rh Rh Rh Rh Rh Rh Rh Rh Rh Rh Rh Rh Si Si Si N N N N Si Si Si N N N N Si Si Si N N N N Si Si Si N N N N Si Si Si N N N N Si Si Si N N N N Si Si Si N N N N Si Si Si N N N N Si Si Si N N N N Si Si Si N N N N Si Si Si N N N N Si Si Si N N N N Si Si Si N N N N Si Si Si N N N N Si Si Si N N N N Si Si Si N N N N Si Si Si N N N N Si Si Si N N N N Rh Rh Rh Rh Rh Rh Rh Rh Rh Rh Rh Rh Rh Rh Rh Rh Rh Rh Rh Rh Rh Rh Rh Rh Rh Rh Rh Rh Rh Rh Rh Rh Rh Rh Rh Rh Rh Rh Rh Rh Rh Rh Rh Rh Rh Rh Rh Rh Rh Rh Rh Rh Rh Rh Rh Rh Rh Rh Rh Rh Rh Rh Rh Rh Rh Rh Rh Rh Rh Rh Rh Rh Rh Rh Rh Rh Rh Rh Rh Rh Rh Rh Rh Rh Rh Rh Rh Rh Rh Rh Rh Rh Rh Rh Rh Rh Rh Rh Sb", "lowest_form_A": [[5.54, 6.32, 21.01], [5.15, 9.35, 21.0], [2.75, 7.55, 20.96], [4.5, 7.74, 21.07], [11.21, 1.06, 20.9], [6.91, 1.42, 20.9], [2.03, 9.16, 20.9], [-1.2, 10.26, 21.0], [5.16, 1.6, 20.96], [-4.02, 11.43, 21.01], [-2.27, 11.63, 21.07], [4.49, 4.95, 20.89], [0.19, 5.29, 20.89], [2.04, 1.4, 20.89], [-1.2, 2.49, 20.96], [-1.53, 5.52, 21.01], [9.48, 3.67, 21.0], [-2.23, 3.91, 21.07], [-2.25, 8.87, 20.9], [6.88, 9.14, 20.9], [8.8, 5.27, 20.9], [7.87, 1.4, 22.33], [1.57, 10.0, 22.33], [10.71, 0.25, 22.33], [8.96, 0.0, 22.29], [2.17, 6.68, 22.28], [6.59, 6.1, 22.42], [4.6, 10.22, 22.42], [1.18, 5.32, 22.3], [1.52, 2.25, 22.3], [4.01, 4.08, 22.3], [2.24, 3.88, 22.2], [-4.73, 10.64, 22.42], [-0.17, 10.3, 22.42], [4.7, 2.54, 22.28], [7.78, 9.15, 22.37], [8.34, 6.04, 22.37], [-2.68, 8.09, 22.37], [-4.48, 7.76, 22.28], [9.01, 2.75, 22.42], [-0.16, 2.42, 22.28], [-1.86, 6.54, 22.42], [-5.71, 11.63, 1.37], [-0.47, 2.35, 1.54], [-1.8, 4.59, 1.66], [-3.11, 6.84, 1.65], [-4.36, 9.4, 1.65], [3.65, 0.03, 1.66], [2.27, 2.32, 1.72], [0.87, 4.64, 1.72], [-0.51, 6.89, 1.37], [-1.77, 9.26, 1.48], [-0.43, 11.61, 1.4], [4.92, 2.31, 1.54], [3.58, 4.69, 1.72], [2.26, 6.99, 1.54], [0.9, 9.22, 1.62], [8.96, 0.0, 1.68], [7.53, 2.38, 1.62], [6.22, 4.76, 1.37], [4.87, 7.02, 1.66], [3.6, 9.34, 1.4], [11.73, 0.05, 1.62], [10.27, 2.33, 1.4], [8.9, 4.66, 1.48], [7.47, 7.04, 1.65], [6.3, 9.36, 1.48], [5.6, 6.37, 12.33], [5.21, 9.51, 12.32], [2.81, 7.51, 12.37], [4.59, 7.84, 12.38], [11.23, 1.24, 12.4], [6.78, 1.43, 12.38], [2.14, 9.08, 12.38], [-1.21, 10.26, 12.31], [5.11, 1.79, 12.3], [-4.06, 11.5, 12.29], [-2.28, 11.74, 12.24], [4.48, 5.03, 12.32], [0.12, 5.3, 12.28], [1.88, 1.36, 12.36], [-1.22, 2.63, 12.4], [-1.61, 5.6, 12.32], [9.29, 3.75, 12.33], [11.06, 3.99, 12.39], [-2.22, 8.86, 12.31], [6.94, 9.34, 12.25], [8.66, 5.35, 12.32], [7.87, 1.42, 13.68], [1.55, 10.04, 13.66], [10.68, 0.28, 13.68], [8.94, 0.03, 13.6], [2.24, 6.68, 13.77], [6.51, 6.38, 13.8], [4.71, 10.32, 13.76], [1.17, 5.29, 13.68], [1.49, 2.3, 13.71], [3.93, 4.13, 13.72], [2.2, 3.9, 13.61], [-4.45, 10.62, 13.75], [-0.21, 10.24, 13.72], [4.62, 2.54, 13.79], [7.94, 9.25, 13.68], [8.23, 6.23, 13.73], [-2.76, 8.0, 13.71], [-4.5, 7.82, 13.66], [8.86, 2.87, 13.76], [-0.23, 2.58, 13.81], [-2.05, 6.42, 13.78], [5.49, 6.38, 15.21], [5.18, 9.42, 15.17], [2.7, 7.6, 15.18], [4.46, 7.81, 15.16], [11.18, 1.08, 15.18], [6.92, 1.45, 15.16], [1.98, 9.2, 15.15], [-1.21, 10.25, 15.17], [5.18, 1.65, 15.18], [-3.99, 11.49, 15.18], [4.48, 0.04, 15.14], [4.46, 4.96, 15.18], [0.2, 5.35, 15.16], [1.98, 1.44, 15.17], [-1.24, 2.5, 15.21], [-1.55, 5.53, 15.19], [9.41, 3.73, 15.18], [11.16, 3.92, 15.17], [-2.24, 8.83, 15.17], [6.94, 9.24, 15.14], [8.71, 5.34, 15.17], [7.9, 1.44, 16.59], [1.52, 10.05, 16.59], [10.69, 0.22, 16.6], [8.94, 0.02, 16.59], [2.21, 6.76, 16.62], [6.48, 6.36, 16.64], [4.7, 10.25, 16.63], [1.18, 5.33, 16.6], [1.51, 2.29, 16.61], [3.97, 4.1, 16.61], [2.22, 3.9, 16.59], [-4.5, 10.63, 16.62], [-0.23, 10.23, 16.62], [4.7, 2.49, 16.62], [7.91, 9.21, 16.59], [8.24, 6.18, 16.62], [-2.74, 7.98, 16.61], [-4.49, 7.79, 16.6], [8.92, 2.88, 16.62], [-0.24, 2.48, 16.64], [-2.02, 6.38, 16.64], [5.51, 6.36, 18.09], [5.18, 9.38, 18.07], [2.72, 7.59, 18.06], [4.47, 7.78, 18.09], [11.2, 1.04, 18.05], [6.93, 1.46, 18.05], [1.99, 9.19, 18.04], [-1.21, 10.24, 18.07], [5.18, 1.63, 18.06], [-4.0, 11.46, 18.08], [4.47, 0.02, 18.08], [4.49, 4.92, 18.05], [0.21, 5.34, 18.04], [1.99, 1.42, 18.05], [-1.22, 2.48, 18.07], [-1.54, 5.51, 18.09], [9.44, 3.71, 18.07], [-2.25, 3.9, 18.09], [-2.23, 8.81, 18.06], [6.93, 9.22, 18.04], [8.71, 5.31, 18.05], [7.92, 1.43, 19.48], [1.52, 10.04, 19.48], [10.7, 0.19, 19.48], [8.95, 0.01, 19.51], [2.23, 6.74, 19.49], [6.5, 6.33, 19.54], [4.7, 10.22, 19.53], [1.2, 5.31, 19.47], [1.52, 2.28, 19.48], [3.99, 4.07, 19.48], [2.23, 3.89, 19.49], [-4.51, 10.61, 19.53], [-0.23, 10.23, 19.52], [4.7, 2.47, 19.5], [7.9, 9.18, 19.49], [8.25, 6.16, 19.5], [-2.74, 7.97, 19.49], [-4.48, 7.77, 19.51], [8.96, 2.85, 19.52], [-0.23, 2.46, 19.5], [-2.01, 6.37, 19.54], [-4.47, 10.86, 3.78], [0.88, 1.52, 3.76], [-0.46, 3.82, 3.83], [-1.77, 6.17, 3.79], [-3.1, 8.5, 3.75], [-1.76, 10.85, 3.79], [3.64, 1.54, 3.82], [2.25, 3.86, 3.88], [0.89, 6.21, 3.76], [-0.44, 8.5, 3.8], [0.89, 10.84, 3.8], [6.29, 1.52, 3.69], [4.96, 3.87, 3.75], [3.56, 6.24, 3.82], [2.26, 8.55, 3.69], [3.6, 10.84, 3.8], [8.96, 1.55, 3.8], [7.61, 3.86, 3.82], [6.26, 6.19, 3.79], [4.91, 8.54, 3.8], [6.28, 10.85, 3.81], [11.62, 1.54, 3.69], [10.31, 3.84, 3.8], [8.93, 6.17, 3.75], [7.61, 8.56, 3.75], [-3.12, 10.04, 5.95], [2.24, 0.75, 5.92], [0.89, 3.08, 6.02], [-0.43, 5.42, 5.94], [-1.78, 7.73, 5.96], [-0.45, 10.06, 5.98], [4.96, 0.76, 5.97], [3.6, 3.06, 6.02], [2.26, 5.42, 6.02], [0.91, 7.75, 5.97], [2.24, 10.06, 5.96], [7.64, 0.77, 5.95], [6.28, 3.06, 5.99], [4.95, 5.4, 5.93], [3.57, 7.75, 5.99], [4.94, 10.06, 6.0], [10.33, 0.75, 5.95], [8.99, 3.09, 5.99], [7.62, 5.4, 5.97], [6.28, 7.74, 5.96], [-5.81, 10.07, 5.97], [12.99, 0.76, 5.99], [11.66, 3.05, 6.0], [10.3, 5.41, 5.96], [-4.48, 7.73, 5.88], [-1.82, 9.31, 8.17], [3.55, -0.02, 8.07], [2.27, 2.23, 8.16], [0.91, 4.64, 8.17], [-0.42, 6.98, 8.13], [0.86, 9.29, 8.17], [6.3, 0.01, 8.14], [4.96, 2.29, 8.25], [3.63, 4.62, 8.14], [2.24, 6.93, 8.28], [3.57, 9.26, 8.16], [8.99, -0.03, 8.14], [7.68, 2.34, 8.18], [6.29, 4.59, 8.14], [4.94, 6.9, 8.1], [6.28, 9.24, 8.18], [4.97, 11.55, 8.22], [10.37, 2.29, 8.16], [9.01, 4.64, 8.19], [7.65, 6.96, 8.14], [-4.47, 9.23, 8.12], [0.89, -0.03, 8.15], [-0.4, 2.3, 8.29], [-1.73, 4.64, 8.1], [-3.17, 6.98, 8.13], [-0.5, 8.59, 10.41], [-1.84, 11.06, 10.23], [0.79, 6.27, 10.51], [2.13, 8.57, 10.36], [0.89, 10.86, 10.31], [6.49, 1.54, 10.33], [4.97, 3.71, 10.68], [3.47, 5.99, 10.57], [4.81, 8.34, 10.29], [3.61, 10.77, 10.35], [9.08, 1.51, 10.33], [7.72, 3.84, 10.41], [6.33, 6.13, 10.2], [7.6, 8.44, 10.46], [6.31, 10.73, 10.51], [11.68, 1.38, 10.39], [10.51, 3.82, 10.31], [8.99, 6.19, 10.46], [-3.14, 8.55, 10.48], [-4.49, 10.75, 10.17], [1.0, 1.4, 10.48], [-0.22, 3.83, 10.58], [-1.82, 6.26, 10.18], [2.39, 3.61, 10.34]], "top_of_the_easiest_route_A": [[5.54, 6.32, 21.01], [5.15, 9.35, 21.0], [2.75, 7.55, 20.96], [4.5, 7.74, 21.07], [11.21, 1.06, 20.9], [6.91, 1.42, 20.9], [2.03, 9.16, 20.9], [-1.2, 10.26, 21.0], [5.16, 1.6, 20.96], [-4.02, 11.43, 21.01], [-2.27, 11.63, 21.07], [4.49, 4.95, 20.89], [0.19, 5.29, 20.89], [2.04, 1.4, 20.89], [-1.2, 2.49, 20.96], [-1.53, 5.52, 21.01], [9.48, 3.67, 21.0], [-2.23, 3.91, 21.07], [-2.25, 8.87, 20.9], [6.88, 9.14, 20.9], [8.8, 5.27, 20.9], [7.87, 1.4, 22.33], [1.57, 10.0, 22.33], [10.71, 0.25, 22.33], [8.96, 0.0, 22.29], [2.17, 6.68, 22.28], [6.59, 6.1, 22.42], [4.6, 10.22, 22.42], [1.18, 5.32, 22.3], [1.52, 2.25, 22.3], [4.01, 4.08, 22.3], [2.24, 3.88, 22.2], [-4.73, 10.64, 22.42], [-0.17, 10.3, 22.42], [4.7, 2.54, 22.28], [7.78, 9.15, 22.37], [8.34, 6.04, 22.37], [-2.68, 8.09, 22.37], [-4.48, 7.76, 22.28], [9.01, 2.75, 22.42], [-0.16, 2.42, 22.28], [-1.86, 6.54, 22.42], [-5.71, 11.63, 1.37], [-0.47, 2.35, 1.54], [-1.8, 4.59, 1.66], [-3.11, 6.84, 1.65], [-4.36, 9.4, 1.65], [3.65, 0.03, 1.66], [2.27, 2.32, 1.72], [0.87, 4.64, 1.72], [-0.51, 6.89, 1.37], [-1.77, 9.26, 1.48], [-0.43, 11.61, 1.4], [4.92, 2.31, 1.54], [3.58, 4.69, 1.72], [2.26, 6.99, 1.54], [0.9, 9.22, 1.62], [8.96, 0.0, 1.68], [7.53, 2.38, 1.62], [6.22, 4.76, 1.37], [4.87, 7.02, 1.66], [3.6, 9.34, 1.4], [11.73, 0.05, 1.62], [10.27, 2.33, 1.4], [8.9, 4.66, 1.48], [7.47, 7.04, 1.65], [6.3, 9.36, 1.48], [5.62, 6.4, 12.33], [5.19, 9.55, 12.34], [2.84, 7.61, 12.37], [4.6, 7.87, 12.39], [11.28, 1.27, 12.41], [6.77, 1.54, 12.39], [2.25, 9.26, 12.35], [-1.14, 10.58, 12.34], [5.12, 1.95, 12.35], [-4.07, 11.57, 12.33], [-2.34, 11.96, 12.31], [4.48, 5.06, 12.3], [0.1, 5.3, 12.3], [1.82, 1.44, 12.36], [-1.22, 2.67, 12.41], [-1.61, 5.63, 12.32], [9.26, 3.85, 12.34], [11.05, 4.02, 12.4], [-2.19, 9.22, 12.42], [6.93, 9.37, 12.25], [8.74, 5.47, 12.35], [7.87, 1.5, 13.68], [1.58, 10.15, 13.67], [10.7, 0.34, 13.7], [8.97, 0.13, 13.61], [2.22, 6.77, 13.75], [6.53, 6.44, 13.8], [4.71, 10.38, 13.78], [1.16, 5.36, 13.68], [1.48, 2.38, 13.73], [3.92, 4.22, 13.74], [2.2, 3.98, 13.63], [-4.5, 10.71, 13.78], [-0.16, 10.41, 13.78], [4.64, 2.66, 13.84], [7.93, 9.32, 13.68], [8.27, 6.33, 13.74], [-2.73, 8.17, 13.66], [-4.47, 7.92, 13.64], [8.85, 2.95, 13.76], [-0.23, 2.66, 13.82], [-2.03, 6.53, 13.74], [5.5, 6.44, 15.21], [5.19, 9.47, 15.18], [2.71, 7.67, 15.18], [4.46, 7.86, 15.16], [11.19, 1.14, 15.19], [6.92, 1.52, 15.17], [2.0, 9.27, 15.15], [-1.19, 10.32, 15.18], [5.18, 1.72, 15.19], [-3.99, 11.56, 15.2], [4.48, 0.11, 15.15], [4.45, 5.04, 15.2], [0.2, 5.42, 15.15], [1.99, 1.52, 15.17], [-1.24, 2.58, 15.22], [-1.55, 5.62, 15.17], [9.41, 3.8, 15.18], [11.16, 4.0, 15.16], [-2.22, 8.9, 15.18], [6.94, 9.29, 15.15], [8.73, 5.42, 15.18], [7.91, 1.49, 16.6], [1.52, 10.1, 16.6], [10.69, 0.27, 16.61], [8.95, 0.08, 16.59], [2.21, 6.81, 16.61], [6.49, 6.4, 16.65], [4.71, 10.3, 16.64], [1.18, 5.38, 16.59], [1.51, 2.35, 16.62], [3.97, 4.15, 16.62], [2.22, 3.96, 16.6], [-4.5, 10.68, 16.62], [-0.23, 10.28, 16.64], [4.7, 2.55, 16.64], [7.91, 9.26, 16.59], [8.25, 6.23, 16.62], [-2.73, 8.04, 16.6], [-4.48, 7.84, 16.6], [8.93, 2.93, 16.62], [-0.24, 2.53, 16.64], [-2.01, 6.43, 16.64], [5.52, 6.39, 18.1], [5.18, 9.41, 18.07], [2.72, 7.62, 18.06], [4.47, 7.8, 18.09], [11.2, 1.08, 18.06], [6.94, 1.49, 18.04], [2.0, 9.22, 18.04], [-1.21, 10.27, 18.08], [5.18, 1.66, 18.06], [-4.0, 11.49, 18.09], [4.47, 0.05, 18.09], [4.49, 4.96, 18.07], [0.21, 5.38, 18.04], [1.99, 1.46, 18.05], [-1.21, 2.51, 18.08], [-1.54, 5.55, 18.08], [9.44, 3.74, 18.08], [-2.25, 3.93, 18.09], [-2.23, 8.84, 18.06], [6.93, 9.25, 18.04], [8.72, 5.34, 18.05], [7.92, 1.45, 19.48], [1.52, 10.05, 19.49], [10.7, 0.2, 19.48], [8.95, 0.02, 19.51], [2.23, 6.76, 19.48], [6.51, 6.34, 19.54], [4.7, 10.23, 19.53], [1.19, 5.33, 19.47], [1.52, 2.29, 19.49], [3.99, 4.09, 19.48], [2.23, 3.9, 19.5], [-4.51, 10.62, 19.52], [-0.23, 10.24, 19.53], [4.7, 2.48, 19.51], [7.9, 9.2, 19.48], [8.26, 6.17, 19.5], [-2.74, 7.98, 19.49], [-4.48, 7.78, 19.52], [8.96, 2.87, 19.52], [-0.23, 2.48, 19.5], [-2.01, 6.38, 19.54], [-4.47, 10.84, 3.8], [0.89, 1.49, 3.77], [-0.47, 3.79, 3.8], [-1.78, 6.14, 3.78], [-3.1, 8.47, 3.74], [-1.77, 10.83, 3.79], [3.63, 1.51, 3.83], [2.25, 3.83, 3.88], [0.9, 6.18, 3.76], [-0.45, 8.47, 3.77], [0.89, 10.82, 3.78], [6.28, 1.5, 3.69], [4.95, 3.85, 3.76], [3.57, 6.21, 3.83], [2.26, 8.52, 3.67], [3.6, 10.82, 3.8], [8.95, 1.52, 3.81], [7.6, 3.85, 3.81], [6.26, 6.17, 3.8], [4.92, 8.52, 3.8], [6.29, 10.82, 3.82], [11.62, 1.51, 3.7], [10.29, 3.82, 3.8], [8.92, 6.14, 3.75], [7.61, 8.54, 3.75], [-3.14, 10.02, 5.92], [2.24, 0.72, 5.98], [0.89, 3.02, 6.02], [-0.42, 5.33, 5.91], [-1.79, 7.66, 5.92], [-0.44, 10.02, 5.93], [4.94, 0.7, 6.0], [3.6, 3.01, 6.04], [2.26, 5.38, 6.0], [0.92, 7.69, 5.93], [2.25, 10.02, 5.92], [7.62, 0.71, 5.97], [6.28, 3.02, 5.97], [4.93, 5.34, 5.96], [3.58, 7.71, 5.99], [4.94, 10.02, 6.01], [10.32, 0.7, 5.95], [8.97, 3.04, 5.99], [7.61, 5.37, 5.97], [6.28, 7.71, 5.97], [-5.81, 10.03, 5.99], [12.98, 0.72, 6.0], [11.65, 3.0, 5.97], [10.3, 5.36, 5.95], [-4.48, 7.7, 5.88], [-1.78, 9.22, 8.01], [3.61, -0.15, 8.19], [2.3, 2.19, 8.24], [0.94, 4.55, 8.16], [-0.43, 6.86, 8.04], [0.9, 9.25, 8.07], [6.28, -0.1, 8.2], [4.98, 2.24, 8.22], [3.61, 4.56, 8.19], [2.25, 6.87, 8.26], [3.57, 9.2, 8.14], [8.96, -0.11, 8.16], [7.67, 2.26, 8.16], [6.28, 4.54, 8.13], [4.93, 6.86, 8.1], [6.29, 9.2, 8.19], [4.93, 11.49, 8.27], [10.34, 2.21, 8.17], [9.0, 4.58, 8.18], [7.66, 6.93, 8.16], [-4.45, 9.19, 8.14], [0.87, -0.06, 8.15], [-0.42, 2.24, 8.27], [-1.74, 4.56, 8.07], [-3.18, 6.92, 8.09], [-2.37, 9.83, 10.39], [3.68, 1.33, 10.36], [2.3, 3.7, 10.34], [0.9, 5.99, 10.5], [2.16, 8.45, 10.34], [0.52, 10.68, 10.51], [6.45, 1.5, 10.33], [4.98, 3.77, 10.67], [3.52, 5.98, 10.54], [4.83, 8.31, 10.29], [3.5, 10.68, 10.43], [9.01, 1.4, 10.29], [7.7, 3.76, 10.4], [6.33, 6.07, 10.2], [7.53, 8.41, 10.47], [6.24, 10.71, 10.54], [11.62, 1.33, 10.4], [10.45, 3.75, 10.32], [8.96, 6.12, 10.42], [-4.65, 10.73, 10.25], [0.96, 1.43, 10.51], [-0.32, 3.72, 10.49], [-1.86, 6.14, 10.14], [-0.43, 8.24, 10.27]]}, "run_times": ["search for forms and paths on the learned potential PET-MAD, 26 runs (107 to 294 atoms): 2 to 5,266 s each on 8 vCPUs (AMD EPYC, AMD EPYC 9755, Intel Xeon).", "search for forms and paths on the learned potential PET-MAD, 3 runs (292 to 294 atoms): 38 to 10,247 s each on 16 vCPUs (AMD EPYC 9755, Intel Xeon).", "force constants on the learned potential PET-MAD, from which DFT's optimiser starts, 20 runs (292 to 294 atoms): 101 to 792 s each on 8 vCPUs (AMD EPYC, AMD EPYC 9755, Intel Xeon).", "r²SCAN relaxations of forms, paths and saddles in the DFT code, 26 runs (292 to 294 atoms): 10 to 281 s each on one H100.", "r²SCAN single point, with a search for lower electronic states, in the DFT code, 19 runs (107 to 294 atoms): 36 to 136 s each on one H100.", "PBEsol stresses of the perfect crystal, for its lattice, in the DFT code (1 atoms): 6 s on 16 vCPUs (AMD EPYC).", "PBEsol single point, with a search for lower electronic states, in the DFT code, 9 runs (107 to 294 atoms): 23 to 57 s each on one H100.", "RPBE stresses of the perfect crystal, for its lattice, in the DFT code (1 atoms): 5 s on 16 vCPUs (AMD EPYC).", "RPBE single point, with a search for lower electronic states, in the DFT code, 9 runs (107 to 294 atoms): 23 to 61 s each on one H100.", "r²SCAN single point, with a search for lower electronic states, in the DFT code (293 atoms): 112 s on one H200.", "PBEsol single point, with a search for lower electronic states, in the DFT code, 2 runs (108 to 293 atoms): 21 to 47 s each on one H200.", "RPBE single point, with a search for lower electronic states, in the DFT code, 2 runs (108 to 293 atoms): 22 to 56 s each on one H200.", "r²SCAN relaxations of forms, paths and saddles in the DFT code, 6 runs (107 to 108 atoms): 366 to 732 s each on 8 vCPUs (AMD EPYC 9755)."]}